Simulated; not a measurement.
{"formula": "Ag2UBr6", "space_group": "R-3", "property": "magnetic ground state among collinear orders", "method": {"name": "r²SCAN+U (U = 1 eV on uranium)", "program": "dft", "known_error": "On oxides and halides of Ce and uranium we have tested it on only two measured magnets, which are too few to give its error."}, "notes": ["The moments are spins alone, and a site's is that within a sphere whose radius is about 0.4 of its atom's shortest bond.", "The values with spin–orbit coupling rest on a further run, with no atom moved and the spins started along c. All the others leave it out. A small change in an actinide's spin doesn't show that the coupling matters little.", "The moments on uranium are the spins alone, without the orbital moment, which opposes the spin and is usually as large or larger. The real moments on uranium, and their order, may be quite different, or they may vanish.", "In our tests on UO₂, CeO₂ and CeF₃, the gap in r²SCAN+U was about 1 to 3 eV too narrow (against the measured gaps in Chen and Kaltsoyannis, J. Phys. Chem. C 126, 11426, 2022; Lukens et al., Chemical Science, 2023; and Itoh et al., Journal of Luminescence, 2009).", "With spin–orbit coupling a gap in r²SCAN+U is usually too narrow, so it needn't be nearer the real one than the gap without."], "caution": "Some of these results are doubtful; see the notes after them.", "structure": {"cell": {"a": 7.057, "c": 19.831}, "sites": [["Ag", "6c", 0, 0, 0.1829], ["U", "3a", 0, 0, 0], ["Br", "18f", 0.0145, 0.3254, 0.0843]], "relaxed_in": "r²SCAN+U (U = 1 eV on uranium)", "starting_structure": "a calculated one from the Alexandria database"}, "values": {"magnetic_order": "ferromagnetic", "kind_of_order_is_decided_in_this_method": false, "net_moment_μB_per_formula_unit": 2.0, "magnetisation_T": 0.082, "site_moments_μB": {"U": 1.98}, "with_spin_orbit": {"sizes_of_spin_moments_μB": {"U": 1.86}, "net_spin_moment_μB_per_formula_unit": 1.9}, "without_it_on_the_same_k_points": {"sizes_of_spin_moments_μB": {"U": 1.98}, "net_spin_moment_μB_per_formula_unit": 2.0}, "list_of_orders": [{"order": "spins opposed in 2/3 of the U–U pairs at 7.06 Å and 2/3 at 7.77 Å", "energy_meV_per_magnetic_atom": -1.1}, {"order": "spins opposed in 2/3 of the U–U pairs at 7.06 Å and 1/3 at 7.77 Å", "energy_meV_per_magnetic_atom": -1.0}, {"order": "spins opposed in none of the U–U pairs at 7.06 Å and all at 7.77 Å", "energy_meV_per_magnetic_atom": 0.0}, {"order": "parallel spins", "energy_meV_per_magnetic_atom": 0}]}, "ground_state": {"method": "r²SCAN+U", "program": "dft", "energy_above_hull_meV_per_atom": 2}, "notes_on_the_results": {"notes": ["By their coarse meshes of k-points, the list's energies can be several meV off.", "The magnetic order is undecided, since the lowest states are too close to rank with confidence. One of them has opposed spins and no net moment, and the values are for another. The spins lie 7.1 Å or more apart and hardly couple, so they would be paramagnetic at all but the lowest temperatures.", "No state is clearly lower than this one, of those found from five collinear starts. The list's distances and energies, per U, are from rougher runs with fewer k-points, on the structure relaxed from parallel spins. With the full k-points, and relaxed only where that promised a gain, the best other state lies 0.2 meV per U lower. That is so slight that parallel spins are shown by convention. The gap depends on the order: in r²SCAN+U and on the same k-points, another state, with opposed spins and no net moment, has a gap that is 0.05 eV wider. The list leaves out the state without moments, which lies at +1222.", "The electrons with a U may settle in several states, and this is the lowest that a search found in this cell."]}}